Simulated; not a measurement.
{"formula": "SrSeO4", "space_group": "P2_1/c", "property": "the gap and the moments in HISS, a hybrid with two range separations", "method": {"name": "a middle-range hybrid, starting from the crystal as relaxed in r²SCAN", "program": "dft", "run_in": "HISS", "in_general": "HISS has exact exchange only at middle range (Lucero et al., 2012). Spin–orbit coupling and zero-point motion are left out. Allowing for those, in our tests it usually beat HSE06 in main-group semiconductors above 1.5 eV (tetrahedral ones mostly within 0.3), copper and silver halides, and wide-gap ionic crystals, though there it stays too narrow. Narrower gaps were too wide, and transition-metal oxides' by up to 3 eV. The DFT code gives the levels and the moments, and our own scripts find the band edges among them.", "caveats": ["The authors of HISS fitted its three parameters partly to the band gaps of a small set of solids, and this crystal may have been among them."]}, "notes": ["The DFT code calculated the crystal as relaxed in r²SCAN, with no atom moved, in HISS, which has exact exchange only at middle range, on PBE: at most 36%, where two electrons are 0.8 Å apart, and none where they meet or are far apart."], "values": {"band_gap_by_HISS_in_eV": 7.07, "excess_of_the_least_direct_gap_over_the_band_gap_by_HISS_in_eV": 0.03}, "structure": {"cell": {"a": 6.871, "b": 7.355, "c": 8.665, "beta": 127.03}, "sites": [["Sr", "4e", 0.1787, 0.1567, 0.2795], ["Se", "4e", 0.3085, 0.665, 0.1935], ["O", "4e", 0.1165, 0.6621, 0.6148], ["O", "4e", 0.1913, 0.5047, 0.2469], ["O", "4e", 0.3287, 0.6099, 0.0194], ["O", "4e", 0.4108, 0.2152, 0.1241]], "relaxed_in": "r²SCAN", "starting_structure": "a measured one from the Crystallography Open Database"}, "notes_on_the_results": {"notes": ["Band gap (HISS): 7.07 eV, indirect, from the zone-boundary point k = (0.5, 0, 0) to Γ. The least direct gap is 7.10 eV, at Γ. r²SCAN's own gap is 4.67 eV, and its least direct gap is 4.68 eV. Here k is in the reciprocal axes of the conventional cell."]}, "run_times": {"this_calculation": ["HISS single point with band energies (24 atoms, 20 k-points, bands at 6 k-points): 3.2 min on 16 vCPUs (AMD EPYC)."]}}